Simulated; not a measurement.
{"subject": "Diffusion of one Mo adatom on Mo(110) under 3% of biaxial tension", "series": ["Adatoms on Mo(110) under 3% of biaxial tension, in which the adatom changes", "Mo adatoms on Mo(110), under strain, in which the biaxial strain changes"], "substrate": "The cell has Mo₆₄ and one adatom, in 11.22 × 11.22 Å at 109°, and is 22.2 Å high. It was cut from the bcc crystal (a = 3.143 Å in r²SCAN+rVV10), with close-packed rows along x, and its lowest 32 atoms are held. The clean slab was relaxed in each semilocal method, also from one random shake, which found nothing lower by over 0.02 eV. No other reconstruction was tried, whatever the real face does.", "method": {"r²SCAN+rVV10": "Plane-wave PAW in the DFT code, with a cutoff of 450 eV (the middle of a smooth one), 3 × 3 k-points centred on Γ, Gaussian smearing of 0.15 eV extrapolated to zero, and a dipole correction. Sites and saddles were run without spin, unless a test of each found a lower magnetic state. Each site and saddle is converged to 0.03 eV/Å on DFT's own forces, and each saddle's DFT curvature along its path is negative or nearly zero, unless a doubt says otherwise. Forces had an SCF tolerance of 1e-6 eV an atom, which is looser than the default. Each energy had the default, and the program's search for lower electronic states.", "PBEsol": "Converged in the same way at its own lattice constant (-0.4%), with a cutoff of 420 eV. Its points began at r²SCAN+rVV10's, and it had no search of its own for other sites or paths.", "RPBE": "Converged in the same way at its own lattice constant (+1.0%), with a cutoff of 420 eV. Its points began at r²SCAN+rVV10's, and it had no search of its own for other sites or paths.", "search": "The learned potential PET-MAD-S v1.6.0 and then PET-OMat-S v1.0.0, corrected to this case's 13 r²SCAN+rVV10 points, proposed the structures. From 6 unlike places it found 1 site and traced 2 paths between sites, and 1 exchange with one surface atom, of which DFT followed the lowest if it came within about 0.6 eV of the hops. Every energy here is DFT's, but which sites a saddle joins, and the stability of each point in other directions, rest on that corrected potential.", "left_out": "The energies have no zero-point or thermal part, and no spin–orbit coupling. The cell is neutral, and the surface has no defects but those named."}, "known_errors": ["No measurement on a strained, capped, alloyed or partly covered metal was compared. Against 87 measured barriers on flat faces, mostly of metals, r²SCAN+rVV10's median error is 26% (0.08 eV), more often too high than too low, which misses our mark of 20%. Between cases that share an adatom or a substrate and differ by over 0.1 eV, it has the right order in 169 of 186 pairs, with a mean error of 47% of the mean difference. The measurements have errors too, and those of different laboratories sometimes differ severalfold. On the 67 that all three have, the median errors are 25% in r²SCAN+rVV10, 26% in PBEsol and 19% in RPBE.", "Against 26 measured adsorption energies of metal atoms, nearly all on metals, r²SCAN+rVV10's median error is 26% (0.53 eV; always guessing the measured median gives 15%), and it binds too strongly in 21. That misses our mark of 10%.", "A harder search from other starts, begun on another potential, was made for 24 random cases of this sort. It changed none of 31 barriers by over 0.03 eV, and 2 more had a value in only one of the searches. Rearranged structures are only met by chance, and it met one over 0.1 eV below the usual search's lowest in 1 of those cases. In one its lowest site was 1.6 eV (20%) higher.", "In 15 random cases on flat metals, two more layers with a finer k-mesh and more vacuum changed barriers by a mean of 0.01 eV (2% of their mean size) and at most 0.03 eV, and adsorption energies by a mean of 0.04 eV (1% or less of their mean size) and at most 0.14 eV. In 1 case the larger cell gave no barrier. In one more the two cells' lowest sites were unlike structures, 2.8 eV apart.", "In 11 random cases on flat metals, a wider cell changed barriers by a mean of 0.01 eV (3% of their mean size) and at most 0.07 eV, and adsorption energies by a mean of 0.04 eV (1% of their mean size) and at most 0.11 eV. In one more the two cells' lowest sites were unlike structures, 1.1 eV apart."], "meanings": "An adsorption energy is from the clean slab and the free atom, and is negative where the atom binds. A barrier for hopping is the highest saddle on the lowest route that was found from the adatom's lowest site to a copy of it, less that site's energy. A structure counts as rearranged, and not as a site, if an atom of the slab has left its place, or if the adatom lies over 2 Å below where it would touch the slab from above (by covalent radii).", "energies_eV": {"barrier for hopping, in the easiest direction": {"r²SCAN+rVV10": 0.604, "PBEsol": 0.614, "RPBE": 0.573}, "adsorption energy": {"r²SCAN+rVV10": -4.939, "PBEsol": -6.006, "RPBE": -4.778}}, "agreement_between_methods": ["The barrier for hopping spans 0.041 eV among these 3 methods, or 7% of their mean size.", "The adsorption energy spans 1.228 eV among these 3 methods, or 23% of their mean size.", "They agree on the sign of each energy that more than one of them gives."], "rates_per_second": {"about": "At 25, 100, 250 and 400 °C, for crossing one copy of that saddle from the site that its barrier counts from, by transition-state theory with no tunnelling or recrossing. Every method takes r²SCAN+rVV10's prefactors, which treat the adatom alone, on a held slab, as a quantum harmonic oscillator. The prefactors haven't been checked against measurements, and an error of 0.1 eV in a barrier changes a rate 49-fold at 25 °C and 5.6-fold at 400 °C.", "hopping, in the easiest direction": {"prefactor": "1.8e12, 1.8e12, 1.8e12, 1.8e12 (from vibrations of 1.7, 4.1 and 6.9 THz at the site, and 3.8 and 7.0 THz across the saddle)", "r²SCAN+rVV10": "1.1e2, 1.3e4, 2.7e6, 5.4e7", "PBEsol": "7.6e1, 9.2e3, 2.2e6, 4.6e7", "RPBE": "3.7e2, 3.3e4, 5.4e6, 9.2e7", "fastest_over_slowest": "4.9, 3.6, 2.5, 2"}}, "routes_in_r²SCAN+rVV10": {"barrier for hopping, in the easiest direction": "Routes of this height span the whole plane. On the corrected potential one of them has 1 move, of 2.8 Å, and advances by (-0.9, 2.6) Å."}, "sites_and_saddles_in_r²SCAN+rVV10": {"lowest site": {"place": "a long bridge (the lattice's own site)", "nearest_neighbours_A": "1 Mo at 2.38, 1 Mo at 2.39, 1 Mo at 2.79, 1 Mo at 2.81", "height_over_the_clean_slab's_outermost_atom_A": 1.76, "most_displaced_atom_of_the_slab": "Mo, by 0.10 Å", "adatom's_Bader_charge_e": -0.15, "adatom's_Hirshfeld_moment_muB": 0.0, "change_in_the_work_function_eV": -0.35, "atoms_around_the_adatom_A": "Mo 0.00 0.00 0.00; Mo 0.93 1.33 -1.74; Mo -0.95 -1.33 -1.74; Mo 1.83 -1.30 -1.66; Mo -1.85 1.30 -1.66; Mo -0.01 0.00 -3.87"}, "saddle of the hop": {"energy_over_the_lowest_site_eV": 0.604, "place": "a short bridge", "nearest_neighbours_A": "2 Mo at 2.33", "height_over_the_clean_slab's_outermost_atom_A": 1.8, "most_displaced_atom_of_the_slab": "Mo, by 0.12 Å", "adatom's_Bader_charge_e": -0.09, "adatom's_Hirshfeld_moment_muB": 0.0, "change_in_the_work_function_eV": -0.32, "adatom's_rough_share_of_the_motion_along_the_path": 0.95, "atoms_around_the_adatom_A": "Mo 0.00 0.00 0.00; Mo 1.49 0.03 -1.79; Mo -1.50 -0.02 -1.78; Mo -0.44 -2.55 -1.72; Mo 0.43 2.56 -1.72; Mo 2.35 -2.62 -1.75; Mo -2.36 2.64 -1.76; Mo 0.43 -1.33 -3.86; Mo -0.44 1.35 -3.86"}}, "clean_surface": {"work_function_eV": {"r²SCAN+rVV10": 4.62, "PBEsol": 4.6, "RPBE": 4.31}, "top_layer's_d_band_centre_from_the_Fermi_level_eV": {"r²SCAN+rVV10": {"Mo": -0.19}}}, "free_atom": {"moment_muB": {"r²SCAN+rVV10": 6.0, "PBEsol": 6.0, "RPBE": 6.0}}, "run_times": ["r²SCAN+rVV10 relaxation of a bulk metal in the DFT code (1 atoms): 9 s on 8 vCPUs (AMD EPYC).", "r²SCAN+rVV10 relaxation of a clean slab (64 atoms): 474 s on 16 vCPUs (AMD EPYC).", "search for sites and paths on the learned potential PET-MAD-S v1.6.0 (65 atoms): 138 s on 8 vCPUs (AMD EPYC).", "r²SCAN+rVV10 single points that steer the search in the DFT code, 3 runs (65 atoms): 37 to 233 s each on 16 vCPUs (AMD EPYC).", "search for sites and paths on the learned potential PET-OMat-S v1.0.0, corrected to the DFT points so far, 2 runs (65 atoms): 101 to 113 s each on 8 vCPUs (AMD EPYC).", "r²SCAN+rVV10 points that settle a minimum, and its search for lower states, in the DFT code (65 atoms): 571 s on 16 vCPUs (AMD EPYC).", "r²SCAN+rVV10 points that settle a saddle, and its search for lower states, in the DFT code (65 atoms): 537 s on 16 vCPUs (AMD EPYC).", "r²SCAN+rVV10 single point of a clean slab, with the search for lower states, in the DFT code (64 atoms): 495 s on 16 vCPUs (AMD EPYC).", "r²SCAN+rVV10 states of a free atom in the DFT code (1 atoms): 25 s on 8 vCPUs (AMD EPYC).", "r²SCAN+rVV10 single points for the adatom's vibrations in the DFT code, 2 runs (65 atoms): 177 to 186 s each on 16 vCPUs (AMD EPYC).", "PBEsol relaxation of a bulk metal in the DFT code (1 atoms): 7 s on 8 vCPUs (AMD EPYC).", "PBEsol relaxation of a clean slab, 2 runs (64 atoms): 24 to 215 s each on 16 vCPUs (AMD EPYC).", "PBEsol single point of a clean slab, with the search for lower states, in the DFT code (64 atoms): 201 s on 16 vCPUs (AMD EPYC).", "PBEsol states of a free atom in the DFT code (1 atoms): 10 s on 8 vCPUs (AMD EPYC).", "PBEsol points that settle a minimum, and its search for lower states, in the DFT code (65 atoms): 270 s on 16 vCPUs (AMD EPYC).", "PBEsol points that settle a saddle, and its search for lower states, in the DFT code (65 atoms): 307 s on 16 vCPUs (AMD EPYC).", "RPBE relaxation of a bulk metal in the DFT code (1 atoms): 7 s on 8 vCPUs (AMD EPYC).", "RPBE relaxation of a clean slab, 2 runs (64 atoms): 21 to 358 s each on 16 vCPUs (AMD EPYC).", "RPBE single point of a clean slab, with the search for lower states, in the DFT code (64 atoms): 297 s on 16 vCPUs (AMD EPYC).", "RPBE states of a free atom in the DFT code (1 atoms): 9 s on 8 vCPUs (AMD EPYC).", "RPBE points that settle a minimum, and its search for lower states, in the DFT code (65 atoms): 357 s on 16 vCPUs (AMD EPYC).", "RPBE points that settle a saddle, and its search for lower states, in the DFT code (65 atoms): 253 s on 16 vCPUs (AMD EPYC)."]}